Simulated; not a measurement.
{"formula": "Ba5Sn2Sb6", "space_group": "Pbam", "property": "electric field gradients and quadrupole couplings", "method": {"name": "r²SCAN+rVV10", "program": "dft", "known_error": "In our tests on 74 crystals, 83 quadrupole couplings of various elements lay typically 10% from the measured ones, and within 25% four times in five, though small ones can be far off."}, "notes": ["The gradients are for atoms at rest. Vzz is the tensor's principal value of largest size. A coupling is the size of eQVzz/h, for the isotope's tabulated quadrupole moment Q (Stone, IAEA, INDC(NDS)-0833, 2021). A site's number counts its element's sites in the structure's order.", "Spin–orbit coupling is left out, which can move the gradients at and beside Sn and Sb. In our tests it moved some heavy elements' by next to nothing, and Bi's in Bi₂Se₃ by over half."], "caution": "The crystal's structure or ground state is in some doubt; see the notes after the results.", "structure": {"cell": {"a": 13.806, "b": 15.577, "c": 4.654}, "sites": [["Ba", "2a", 0, 0, 0], ["Ba", "4g", 0.1231, 0.2428, 0], ["Ba", "4g", 0.1297, 0.5687, 0], ["Sn", "4h", 0.216, 0.8968, 0.5], ["Sb", "4g", 0.1342, 0.8067, 0], ["Sb", "4h", 0.078, 0.4014, 0.5], ["Sb", "4h", 0.1728, 0.0759, 0.5]], "relaxed_in": "r²SCAN+rVV10", "starting_structure": "a guess, made by putting other elements into another crystal's structure, and relaxing or resizing it with learned potentials"}, "values": {"sites": {"Ba1": {"Vzz_1e21_V_per_m2": -2.26, "asymmetry": 0.67, "isotope": "137Ba", "quadrupole_coupling_size_MHz": 12.9, "highest_NQR_line_MHz": 6.9}, "Ba2": {"Vzz_1e21_V_per_m2": -3.6, "asymmetry": 0.06, "isotope": "137Ba", "quadrupole_coupling_size_MHz": 20.5, "highest_NQR_line_MHz": 10.3}, "Ba3": {"Vzz_1e21_V_per_m2": 3.69, "asymmetry": 0.48, "isotope": "137Ba", "quadrupole_coupling_size_MHz": 21.1, "highest_NQR_line_MHz": 10.9}, "Sn": {"Vzz_1e21_V_per_m2": -4.5, "asymmetry": 0.59}, "Sb1": {"Vzz_1e21_V_per_m2": -42.0, "asymmetry": 0.57, "Vzz_axis": "at 89° to its shortest bond (to Sn)", "isotope": "121Sb", "quadrupole_coupling_size_MHz": 552, "highest_NQR_line_MHz": 157}, "Sb2": {"Vzz_1e21_V_per_m2": 40.4, "asymmetry": 0.16, "Vzz_axis": "towards a neighbouring Sn", "isotope": "121Sb", "quadrupole_coupling_size_MHz": 531, "highest_NQR_line_MHz": 158}, "Sb3": {"Vzz_1e21_V_per_m2": 38.6, "asymmetry": 0.11, "Vzz_axis": "towards a neighbouring Sn", "isotope": "121Sb", "quadrupole_coupling_size_MHz": 507, "highest_NQR_line_MHz": 152}}}, "ground_state": {"method": "r²SCAN+rVV10", "program": "dft", "energy_above_hull_meV_per_atom": 0, "magnetic_order": "none"}, "notes_on_the_results": {"notes": ["By Löwdin's projections, Sb1's p orbital along the axis of Vzz holds 1.49 electrons, and the two across it 1.07 each on average; Sb2's p orbital along the axis of Vzz holds 0.98 electrons, and the two across it 1.40 each on average; Sb3's p orbital along the axis of Vzz holds 1.01 electrons, and the two across it 1.42 each on average. These counts move charge from anions to cations, so they compare only between sites with like neighbours, and to about 0.03 electron. In our tests such counts followed large changes of a gradient, but not always those of about 10%.", "The remaining notes are on the crystal's structure and ground state.", "In r²SCAN+rVV10, a gap as narrow as this crystal's is often half the real one, or less."]}, "run_times": {"this_property": ["r²SCAN+rVV10 single point with electric field gradients, 2 runs (26 atoms): 71 s (81 k-points) and 72 s (108 k-points) on 16 vCPUs (Intel Xeon).", "r²SCAN+rVV10 single point (26 atoms, 96 k-points): 2.2 min on 16 vCPUs (Intel Xeon).", "Together these used 73 vCPU-minutes."]}}